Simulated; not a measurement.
{"formula": "TiV2O4", "space_group": "Fd-3m", "property": "infrared spectrum", "method": {"name": "PBEsol+U (U = 2.4 eV on V), from the harmonic vibrations at Γ and the Born charges", "program": "dft", "known_error": "In our tests of r²SCAN on 200 measured infrared and Raman lines of 41 crystals, half of the frequencies were within 1.6% and nine in ten within 7%, soft ones worst, but no intensity was compared with a measurement; none of those tests was in PBEsol+U."}, "notes": ["By symmetry, the optical modes are A1g + Eg + 3T2g, seen in Raman spectra alone; 4T1u, seen in infrared spectra alone; and 2A2u + 2Eu + T1g + 2T2u, seen in neither.", "The magnetic order has less symmetry than the atoms, and the modes are averaged over its domains, so any splitting that it causes is left out.", "The lines are at their harmonic, transverse frequencies. Stability away from Γ wasn't calculated. Only some are described one by one, mostly the strongest. Intensities are areas, averaged over directions and for a mole of the formula as it's written. A relative one has the largest as 100, and is null where symmetry forbids the line. Only the main shares of the kinetic energy are given. A line with no motion named may still stretch bonds.", "The remaining notes are on the crystal's structure and ground state.", "In our tests on oxides, the gap in r²SCAN with a U missed measured ones by 0.5 eV on average, and was about as often too wide as too narrow.", "r²SCAN+U can choose the wrong magnetic order, or give one to a crystal that really has none."], "caution": "The crystal's structure or ground state is in some doubt; see the notes after the results.", "values": {"infrared_active_lines": 4, "strongest_line_cm-1": 621, "its_intensity_km_per_mol": 4993, "total_intensity_km_per_mol": 5610, "highest_polar_longitudinal_frequency_cm-1": 728, "lines": [{"frequency_cm-1": 175, "symmetry": "T2u", "relative_intensity": null, "raman_active": false, "kinetic_energy": "V 72%, O 28%"}, {"frequency_cm-1": 395, "symmetry": "T1u", "relative_intensity": 11, "raman_active": false, "kinetic_energy": "O 70%, V 30%", "motion": "stretches V–O"}, {"frequency_cm-1": 621, "symmetry": "T1u", "relative_intensity": 100, "raman_active": false, "kinetic_energy": "O 71%, Ti 29%", "motion": "stretches Ti–O antisymmetrically"}, {"frequency_cm-1": 685, "symmetry": "A1g", "relative_intensity": null, "raman_active": true, "kinetic_energy": "O 100%", "motion": "stretches Ti–O symmetrically"}], "all_absorbing_lines_cm-1": [193, 349, 395, 621], "their_relative_intensities": [0, 1, 11, 100]}, "structure": {"origin_choice": 2, "cell": {"a": 8.521}, "sites": [["Ti", "8a", 0.125, 0.125, 0.125], ["V", "16d", 0.5, 0.5, 0.5], ["O", "32e", 0.2502, 0.2502, 0.2502]], "relaxed_in": "r²SCAN+U (U = 1.4 eV on Ti and 1 eV on V)", "starting_structure": "a calculated one from the Open Quantum Materials Database"}, "ground_state": {"method": "r²SCAN+U", "program": "dft", "energy_above_hull_meV_per_atom": 0, "magnetic_order": "antiferromagnetic"}, "notes_on_the_results": {"notes": ["Perturbation theory here doesn't take r²SCAN+U with spin, so the crystal was relaxed again in PBEsol+U, with a U of 2.4 eV on V. These results are for that crystal, and the structure that is given is the one from which it began. The new cell is 1.5% smaller, and its gap on the k-mesh is 1.20 eV.", "The Born charges, as means over directions and each element's atoms, are 4.46 for Ti, 1.85 for V and −2.04 for O. A flat surface's strongest phonon polariton, at which the permittivity is −1, lies at 716 cm⁻¹.", "The remaining notes are on the crystal's structure and ground state.", "In its magnetic order, a distortion strains the crystal by up to 0.4% and shifts atoms by up to 0.03 Å, which is averaged out in the structure that is given."]}, "run_times": {"this_property": ["PBEsol+U single point (28 atoms, 36 k-points, spin-polarised): 48 s on 4 vCPUs (Intel Xeon).", "PBEsol+U single point (28 atoms, 150 k-points, spin-polarised): 40 s on 16 vCPUs (AMD EPYC).", "PBEsol+U relaxation (28 atoms, 36 k-points, spin-polarised, 5 steps): 60 s on 16 vCPUs (Intel Xeon).", "PBEsol+U single point with band energies, 3 runs (28 atoms, 150 k-points, spin-polarised): from 48 s (bands at 12 k-points) to 90 s (bands at 30 k-points) on 16 vCPUs (Intel Xeon), summing to 3.5 min.", "PBEsol+U DFPT Γ-point phonons, permittivity and Born charges with their ground state (28 atoms, 72 k-points, 144-point k-mesh for the field's response in a reduced basis, spin-polarised): 18 min on 32 vCPUs (Intel Xeon).", "Together these used 11 vCPU-hours."]}}